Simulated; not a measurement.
{"fragment": "Co(cyclo[CCHCHCHCH])(CO)2", "formula": "CoC7H4O2", "face": "CoSi(100)", "about": "Part of a network of reactions for the thermal atomic layer deposition of CoSi on itself. The slab was cut from the crystal at rev-vdW-DF2's lattice (a = 4.419 Å), and is 7.5 Å thick, with its lowest 50% of atoms held and Co and Si outermost. In rev-vdW-DF2 it had the lowest surface energy, by only 1 to 3%, of 29 endings of 6 low-index faces that aren't polar, each in its smallest cell, at chemical potentials midway between those of the film's equilibria with its two neighbouring solids. In rev-vdW-DF2's tests of this slab with Cl, CO and an adatom, a finer k-mesh than the energies' moved an energy of adsorption by up to 0.008 eV (0.5%), a wider cell (where the site was the same) by 0.005 eV (0.3%), and more held layers by 0.01 eV (0.7%), where the percentages are of those energies' mean size. The clean slab has no moment in rev-vdW-DF2, but r²SCAN+rVV10 has a magnetic state that is 20 meV an atom lower, which isn't used.", "method": "Plane-wave PAW DFT. rev-vdW-DF2 made the structures and vibrations, from starts that learned potentials proposed, and r²SCAN+rVV10, optB88-vdW and RPBE are single points on those structures. optB88-vdW is close kin to rev-vdW-DF2, so their agreement shows little, and RPBE has no dispersion, so it binds large fragments too weakly. A star marks what is adsorbed. Each fragment is alone in its cell on a clean face, where a film that grows is crowded and rough. Energies are electronic, with no zero-point energy unless they say so. The slab is Co64Si64, with its lowest 64 atoms held, in a cell of 1.56 nm² by 25 Å, with a dipole correction. Its k-mesh is 2×2 shifted for structures and 2×2 shifted for energies, which are extrapolated from a Gaussian smearing of 0.2 eV. Each energy had a search for lower electronic states. rev-vdW-DF2's also tested for a magnet, and the other methods have spin only where it found one. Free molecules and solids were relaxed in rev-vdW-DF2 too, in cells and meshes of their own, and each method has one cutoff for them and the slab. Atoms count as bonded within 1.22 times the sum of their covalent radii plus 0.1 Å, and hollows of different stacking aren't told apart. Wavenumbers are with the slab held still, so by the reduced mass the stretch of a bond to one of its atoms is too low, by up to about half where that atom is much the lighter.", "search": "The learned potential PET-MAD relaxed 112 starts, which were made by docking it at random sites. It then tried 96 changes to the lowest. Another learned potential relaxed 144 more starts. DFT relaxed 3 of the proposed structures.", "known_errors": ["Against 9 binding energies of H, O and small molecules on Ru, Rh and Ir, derived from measurements, the mean absolute error was 0.33 eV (29% of the mean size) in rev-vdW-DF2, 0.49 (43%) in r²SCAN+rVV10, 0.33 (29%) in optB88-vdW and 0.29 (25%) in RPBE. In rev-vdW-DF2, all of them were too strong. RPBE's error is mostly that of NH₃ and two alkanes, which it binds too weakly or not at all. In rev-vdW-DF2, 7 differences between them of over 0.2 eV (0.61 on average) were 25% off, and 100% had the right sign. So rev-vdW-DF2 missed our pass mark (0.2 eV and 25%, with differences under 50% off and 85% right in sign). Trends between faces are barely tested. No measured case had a halogen, a precursor or a large ligand, or was on Mo or a compound.", "In all 26 whole reactions that were checked against tabulated enthalpies (of metal halides, carbonyls and RuO₄), all four methods put the way from the gaseous precursor to the film too far uphill, by a mean 1.6 to 1.9 eV a molecule (47% to 57% of the mean size). Their spread doesn't show this error, and how it's shared among the steps is unknown.", "A random 75 early fragments were searched again, about three times as hard and from another seed. In rev-vdW-DF2 that found a state over 0.1 eV lower (3% of a mean formation energy) in 6 of them, by at most 0.8 eV. The larger ones among them had had about 50 to 65 starts on PET-MAD, where later ones have 112."], "first_starts_that_became_something_else_on_PET-MAD": {"Co(cyclo[CCHCHCHCH])(CO)* + CO*": 27, "Co(cyclo[C(CO)CHCHCHCH])(CO)*": 18, "Co(cyclo[C(CO)CHCHCHCH])* + CO*": 4, "Co(cyclo[CCHCHCHCH])* + 2 CO*": 1}, "formation_energy_eV": {"reaction": "Co(solid) + 7 CH4(g) + 2 H2O(g) → Co(cyclo[CCHCHCHCH])(CO)2* + 14 H2(g)", "rev-vdW-DF2": 7.51, "r²SCAN+rVV10": 8.7, "optB88-vdW": 7.32, "RPBE": 9.65, "range": "2.33 eV, 28% of their mean size (1.38 eV without RPBE)", "signs": "agree"}, "in_rev-vdW-DF2": {"bonded": "Co to 1 Co and 1 Si; C to 1 Co and 1 Si; C to 1 Co", "bonds_to_the_slab_Å": {"Co1–Si(s)": [2.32], "Co1–Co(s)": [2.59], "C2–Co(s)": [1.95], "C2–Si(s)": [2.3], "C13–Co(s)": [1.83]}, "own_bonds_Å": {"Co1–C2": 2.18, "Co1–C3": 2.1, "C2–C3": 1.46, "Co1–C5": 2.12, "C3–C5": 1.42, "Co1–C7": 2.07, "C5–C7": 1.42, "Co1–C9": 2.1, "C2–C9": 1.44, "C7–C9": 1.44, "Co1–C11": 1.73, "C11–O12": 1.16, "Co1–C13": 2.01, "C13–O14": 1.18}, "bader_charge_e": -0.58, "bader_charges_e": {"Co1": 0.48, "C2": -0.33, "C3": -0.12, "C5": -0.08, "C7": -0.1, "C9": -0.11, "C11": 0.91, "O12": -1.13, "C13": 0.74, "O14": -1.11}, "work_function_eV": {"clean": 4.79, "with_it": 4.46}, "d_band_centre_of_the_bonded_atoms_when_clean_eV": -1.05, "moment_of_the_cell_μB": 0.0, "largest_move_of_a_slab_atom_Å": 0.22, "wavenumbers_cm-1": "48 66 75 91 111 143 182 199 220 228 338 343 373 381 431 462 510 525 557 571 581 800 817 831 841 872 906 998 1021 1049 1101 1152 1266 1319 1374 1396 1814 1961 3106 3114 3132 3150", "poses_and_their_eV_above_it_on_the_structures_mesh": [["Co to 1 Co and 1 Si; C to 1 Co and 1 Si; C to 1 Co", 0.0], ["Co to 1 Co and 1 Si; C to 1 Co (×2)", 0.26]], "structure_Å": "Co1 0.00 0.00 2.19; C2 1.84 -1.10 1.78; C3 2.08 0.16 2.47; H4 2.67 0.98 2.07; C5 1.43 0.18 3.74; H6 1.46 0.99 4.46; C7 0.70 -1.04 3.85; H8 0.07 -1.33 4.68; C9 0.94 -1.81 2.66; H10 0.49 -2.78 2.44; C11 -1.68 -0.32 2.46; O12 -2.79 -0.60 2.66; C13 -0.32 1.97 1.91; O14 -0.27 2.84 2.71; Si(s) 0.43 -0.68 0.02; Co(s) -0.52 1.50 0.15; Co(s) 2.57 -1.65 0.06"}, "doubts": ["Some of these results are doubtful; see the notes after them."], "notes_on_the_results": {"doubts": ["It has a moment, but r²SCAN+rVV10 would make the whole slab a magnet. So that method ran without spin, and its energy includes rev-vdW-DF2's change with spin, of -0.00 eV.", "In DFT 1 of its 3 starts didn't stay whole, and the lowest of those became Co(cyclo[CCHCHCHCH])(CO)* + CO*, so this minimum may be a high and short-lived one, whose energy is no guide to how strongly the face binds it."]}, "run_times": ["a search for a fragment's poses with the learned potential PET-MAD (142 atoms): 1,944 s on 16 vCPUs (AMD EPYC).", "relaxations with a learned potential, and not DFT (142 atoms): 47 s on one shared H100.", "rev-vdW-DF2 relaxation of a slab, 4 runs (128 to 142 atoms): 64 to 1,320 s each on 16 vCPUs (AMD EPYC).", "rev-vdW-DF2 single point on a slab, with a search for lower electronic states, 4 runs (128 to 142 atoms): 55 to 2,878 s each on 16 vCPUs (AMD EPYC).", "r²SCAN+rVV10 single point on a slab, with a search for lower electronic states, 2 runs (128 to 142 atoms): 196 to 311 s each on 16 vCPUs (AMD EPYC).", "optB88-vdW single point on a slab, with a search for lower electronic states, 2 runs (128 to 142 atoms): 63 to 1,109 s each on 16 vCPUs (AMD EPYC).", "RPBE single point on a slab, with a search for lower electronic states, 2 runs (128 to 142 atoms): 44 to 789 s each on 16 vCPUs (AMD EPYC).", "rev-vdW-DF2 force constants of an adsorbate by finite differences in the DFT code, 3 runs (142 atoms): 2,171 to 2,474 s each on 16 vCPUs (AMD EPYC)."]}